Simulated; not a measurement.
{"series": "Core levels after a step on bare monoclinic HfO₂(-111): ZrL₄ dissociates at its bond to L", "what_changes": "the ligand L", "about": "These values are gathered from the members' own records, and the series may have further members that aren't given here. A pair of members is compared in the methods that have both. The methods disagree on it if two put it in opposite orders, each by more than any stated margin, and it's otherwise too close to tell if one is within that margin. Signs are counted likewise. A percentage is null where the mean size is within the margin. Agreement between methods doesn't show that they're right.", "quantities": [{"quantity": "Zr 3d5/2 binding energy from the clean face's vacuum level, in eV", "methods_and_checks": ["Plane-wave PAW DFT in VASP 6.6.1, as the difference of total energies with and without a core hole, corrected on a surface for the hole's periodic images. Each functional takes the same structure, which r²SCAN+rVV10 in our DFT code relaxed, mostly from a learned potential's proposal. Each element's binding energies are tied to one measured line, so the functionals' agreement on their size shows little, and it's their changes between members that test them. The runs have a frozen core, and on our test molecules r²SCAN's 2p shifts of Al, Si, P and S were on average 6 to 7% larger than all-electron PySCF's, by up to 0.6 eV, and some metals' were off by as large a share or more. A small shift whose initial- and final-state parts nearly cancel can be off by a larger one. A member with unlike atoms of an element gives the sort that its note names. Unless the quantity names an element, that atom can be of another element from one member to the next, as the one that binds comes first. Outside metals each face has its own zero, its vacuum level, so a change of binding energy between faces includes that of their potentials, and spectra wouldn't show it as it stands. Members can differ in their site and coverage, and their own records have the known errors."], "members": [{"member": "Cl", "note": "3d5/2 of Zr in Cl3Zr, bonded to 3 Cl, and to 2 O of the surface; its sort is unchecked against measurements", "r²SCAN": 187.59, "HSE06": 187.65, "PBEsol": 187.19}, {"member": "NMe₂", "note": "3d5/2 of Zr in C6H18N3Zr, bonded to 3 N, and to 3 O of the surface; its own record has a doubt; its sort is unchecked against measurements", "r²SCAN": 186.31, "HSE06": 186.33, "PBEsol": 186.0}], "agreement": {"margin": 0.1, "all methods": {"on_each_member's_sign": {"agree": 2, "disagree": 0}, "on_each_pair's_order": {"agree": 1, "disagree": 0}}, "HSE06 against r²SCAN": {"on_each_member's_sign": {"agree": 2, "disagree": 0}, "on_each_pair's_order": {"agree": 1, "disagree": 0}, "mean_difference": 0.04, "mean_absolute_difference_as_percent_of_the_mean_size": 0.0, "mean_absolute_difference_in_changes_between_members_as_percent_of_their_mean_size": 3.1}, "PBEsol against r²SCAN": {"on_each_member's_sign": {"agree": 2, "disagree": 0}, "on_each_pair's_order": {"agree": 1, "disagree": 0}, "mean_difference": -0.355, "mean_absolute_difference_as_percent_of_the_mean_size": 0.2, "mean_absolute_difference_in_changes_between_members_as_percent_of_their_mean_size": 7.0}}}, {"quantity": "shift from the substrate's own line, of a surface atom that the species has changed, in eV", "methods_and_checks": ["Plane-wave PAW DFT in VASP 6.6.1, as the difference of total energies with and without a core hole, corrected on a surface for the hole's periodic images. Each functional takes the same structure, which r²SCAN+rVV10 in our DFT code relaxed, mostly from a learned potential's proposal. Each element's binding energies are tied to one measured line, so the functionals' agreement on their size shows little, and it's their changes between members that test them. The runs have a frozen core, and on our test molecules r²SCAN's 2p shifts of Al, Si, P and S were on average 6 to 7% larger than all-electron PySCF's, by up to 0.6 eV, and some metals' were off by as large a share or more. A small shift whose initial- and final-state parts nearly cancel can be off by a larger one. A member with unlike atoms of an element gives the sort that its note names. Unless the quantity names an element, that atom can be of another element from one member to the next, as the one that binds comes first. Outside metals each face has its own zero, its vacuum level, so a change of binding energy between faces includes that of their potentials, and spectra wouldn't show it as it stands. Members can differ in their site and coverage, and their own records have the known errors."], "members": [{"member": "Cl", "note": "1s of surface O bonded to 2 Hf, and to Zr of the species; its sort is unchecked against measurements", "r²SCAN": 0.26, "HSE06": 0.27, "PBEsol": 0.21}, {"member": "NMe₂", "note": "1s of surface O bonded to 2 Hf, and to Zr of the species; its own record has a doubt; its sort is unchecked against measurements", "r²SCAN": -0.16, "HSE06": -0.16, "PBEsol": -0.15}], "agreement": {"margin": 0.1, "all methods": {"on_each_member's_sign": {"agree": 2, "disagree": 0}, "on_each_pair's_order": {"agree": 1, "disagree": 0}}, "HSE06 against r²SCAN": {"on_each_member's_sign": {"agree": 2, "disagree": 0}, "on_each_pair's_order": {"agree": 1, "disagree": 0}, "mean_difference": 0.005, "mean_absolute_difference_as_percent_of_the_mean_size": 2.4, "mean_absolute_difference_in_changes_between_members_as_percent_of_their_mean_size": 2.4}, "PBEsol against r²SCAN": {"on_each_member's_sign": {"agree": 2, "disagree": 0}, "on_each_pair's_order": {"agree": 1, "disagree": 0}, "mean_difference": -0.02, "mean_absolute_difference_as_percent_of_the_mean_size": 14.3, "mean_absolute_difference_in_changes_between_members_as_percent_of_their_mean_size": 14.3}}}]}